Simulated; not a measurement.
{"formula": "NbRhS4", "space_group": "Pmn2_1", "property": "refractive index and optical absorption", "method": {"name": "r²SCAN+rVV10 by independent particles, moved to HSE06's gap, without excitons, local fields, phonons or spin–orbit coupling", "program": "dft", "known_error": "In our tests on 54 crystals with direct gaps over 1.2 eV, it missed the refractive index measured below the gap by 3% on average, while Abbe numbers were about a quarter too high, and absorption near the edge was often only half the measured."}, "notes": ["Local fields would lower the index and the absorption most for light polarised perpendicular to its layers. In our tests on four layered semiconductors, that index less the one within the layers was 0.2 to 0.6 too high, so a large birefringence may be half the real one, and a small one many times too small or of the wrong sign.", "The onsets share the error of HSE06's gap. In our tests on 13 compounds of Ru, Rh or Os without moments, to which it gave under 2.3 eV, HSE06's gap was always wider than the measured one, by 0.35 eV on average."], "caution": "Some of these results are doubtful; see the notes after them.", "values": {"refractive_index_at_long_wavelengths": 3.73, "electronic_permittivity": 13.9, "refractive_index_at_589_nm": 3.82, "refractive_index_at_589_nm_by_polarisation": {"along a": 3.7, "along b": 4.38, "along c": 3.29}, "birefringence_at_long_wavelengths": 1.158, "birefringence_at_589_nm": 1.093, "abbe_number": null, "onset_of_direct_absorption_at_1_per_μm_eV": 0.9, "onset_above_band_gap_eV": 0.06, "onset_of_direct_absorption_at_10_per_μm_eV": 0.95, "direct_absorption_at_589_nm_per_μm": 6.9, "efficiency_of_an_ideal_solar_cell_0.5_μm_thick_by_direct_absorption_percent": 26.4}, "structure": {"cell": {"a": 3.452, "b": 11.388, "c": 11.723}, "sites": [["Rh", "2a", 0, 0.0341, 0], ["Rh", "2a", 0, 0.2375, 0.4973], ["Nb", "2a", 0, 0.5522, 1.0007], ["Nb", "2a", 0, 0.7554, 0.4984], ["S", "2a", 0, 0.0577, 0.3948], ["S", "2a", 0, 0.1884, 0.862], ["S", "2a", 0, 0.3515, 0.1119], ["S", "2a", 0, 0.3905, 0.6369], ["S", "2a", 0, 0.5546, 0.3885], ["S", "2a", 0, 0.7017, 0.8659], ["S", "2a", 0, 0.8545, 0.1019], ["S", "2a", 0, 0.9065, 0.632]], "relaxed_in": "r²SCAN+rVV10", "starting_structure": "a guess, made by putting other elements into another crystal's structure, and relaxing or resizing it with learned potentials"}, "ground_state": {"method": "r²SCAN+rVV10", "program": "dft", "energy_above_hull_meV_per_atom": 0, "magnetic_order": "none"}, "notes_on_the_results": {"notes": ["Every transition is moved up by 0.42 eV, which makes the least direct gap 0.85 eV, as in HSE06. That is also its band gap, to within 0.02 eV.", "The transition across r²SCAN+rVV10's least direct gap, at Γ, is weak: its Kane energy 2|p|²/m is 0.01 eV, as a mean over polarisations (0.00 along a, 0.04 along b and 0.00 along c). The first transition at that point whose mean Kane energy is 1 eV or more lies 0.36 eV higher.", "The polarisations' onsets lie close together: their spread, from where one reaches 1 per μm to where all do, is 0.01 eV.", "Up to 8 eV, the mean ε₂, smoothed, has peaks of 7.8 at 1.4 eV, 16 at 3.4 eV and 10 at 5.4 eV.", "Light of 589 nm lies above the direct gap, so the index there is the real part of a complex one, which we haven't tested and which can change fast with the wavelength. The mean index rises by 0.6997 from 656 to 486 nm, for an Abbe number of 4.0, which doesn't count, since the crystal absorbs at or near those wavelengths.", "Sunlight (AM1.5G) offers 52.6 mA/cm² above the band gap of 0.84 eV, of which a film 500 nm thick on a mirror, with no reflection at its front, absorbs 52.1. With only the radiative loss of a perfect absorber with that gap, a film's efficiency would be 26.4%.", "The remaining notes are on the crystal's structure and ground state.", "In r²SCAN+rVV10, a gap as narrow as this crystal's is often half the real one, or less."]}, "run_times": {"this_property": ["HSE06 single point with band energies (24 atoms, 32 k-points, bands at 1 k-point): 50 s on 32 vCPUs (AMD EPYC).", "HSE06 single point (24 atoms, 32 k-points): 1.9 min on 32 vCPUs (AMD EPYC).", "r²SCAN+rVV10 single point with independent-particle optics, 2 runs (24 atoms, 90 k-points): 52 s (1 k-point for the optics, 69 empty bands) and 7.5 min (130 empty bands) on 16 vCPUs (AMD EPYC).", "Together these used 3.7 vCPU-hours."]}}